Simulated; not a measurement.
{"formula": "LiAcIrO5", "space_group": "C2/c", "property": "effective masses", "method": {"name": "r²SCAN without spin–orbit coupling or phonons, as the bare bands' conductivity masses, averaged over each edge's carriers at 300 K", "program": "The DFT code and BoltzTraP2 26.3.1", "known_error": "We have no test on magnets, whose masses depend strongly on the functional."}, "notes": ["A carrier's mass is the harmonic mean over directions.", "The distance to the next band is the least at one k-point, among the states within 0.1 eV of the edge.", "The moments are held in their order, which a real crystal may have lost at 300 K. Another order, even of nearly the same energy, can halve or double a heavy mass.", "The remaining notes are on the crystal's structure and ground state.", "The ground state's band edges weren't searched for again with spin–orbit coupling, so its gap with that may be too wide. The ground state's two gaps alone don't show whether spin–orbit coupling has inverted the bands.", "With spin–orbit coupling a gap in r²SCAN is usually too narrow, unless the bands are inverted, so it needn't be nearer the real one than the gap without.", "The magnetic orders were compared without spin–orbit coupling, which is strong on Ir, and can change which is lowest.", "r²SCAN can choose the wrong magnetic order, or give one to a crystal that really has none."], "caution": "Some of these results are doubtful; see the notes after them.", "values": {"electron_mass_mₑ": 2.3, "electron_masses_by_direction_mₑ": {"at 6° from c": 0.99, "at 6° from the normal to the bc plane": 4.2, "along b": 13}, "electron_density_of_states_mass_mₑ": 2.8, "effective_density_of_conduction_states_at_300_K_per_cm3": 1.1e+20, "distance_to_the_next_conduction_band_of_its_spin_eV": 0.0, "hole_mass_mₑ": 2.5, "hole_masses_by_direction_mₑ": {"at 7° from the normal to the bc plane": 1.6, "along b": 2.4, "at 7° from c": 6.0}, "hole_density_of_states_mass_mₑ": 2.5, "effective_density_of_valence_states_at_300_K_per_cm3": 1e+20, "distance_to_the_next_valence_band_of_its_spin_eV": 0.02}, "structure": {"cell": {"a": 6.364, "b": 9.437, "c": 7.105, "beta": 106.05}, "sites": [["Li", "4e", 0, 0.3135, 0.25], ["Ac", "4e", 0, 0.6508, 0.25], ["Ir", "4a", 0, 0, 0], ["O", "4e", 0, 0.9244, 0.25], ["O", "8f", 0.098, 0.185, 0.0929], ["O", "8f", 0.1971, 0.4411, 0.4523]], "relaxed_in": "r²SCAN", "starting_structure": "a calculated one from the Alexandria database"}, "ground_state": {"method": "r²SCAN", "program": "dft", "energy_above_hull_meV_per_atom": 10, "magnetic_order": "antiferromagnetic"}, "notes_on_the_results": {"notes": ["Spin–orbit coupling, which is left out, takes much of r²SCAN's gap, so the real masses may be far from these, and even several times lighter.", "The gap of these bands, 0.42 eV, is well under HSE06's, 1.57, but HSE06 can overstate the gaps of such compounds, so either may be the nearer.", "The real crystal may be a metal, without these band edges.", "The magnetic cell is twice as large as the crystal's primitive cell. That folds the bands, so the next band can be the same one, brought from another wavevector.", "The remaining notes are on the crystal's structure and ground state.", "Without a U, the gap in r²SCAN of a compound with moments on an open d shell can be several times too narrow."]}, "run_times": {"this_property": ["r²SCAN single point with band energies, 5 runs (32 atoms, 96 k-points, spin-polarised): from 73 s (bands at 42 k-points) to 17 min (bands at 320 k-points) on 16 vCPUs (Intel Xeon), summing to 39 min.", "BoltzTraP2, band interpolation and Boltzmann transport (32 atoms, 16 bands, 546 irreducible k-points): 8 s on 4 vCPUs (AMD EPYC).", "Together these used 10 vCPU-hours."]}}